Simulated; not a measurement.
{"step": "Ir(Me-amd)(CO)2* → Ir(CH3NC(CH3)NCH2)(CO)2* + H*", "covered_by": "Me-amd*, 3 in the cell, or 1.9 a nm²", "abbreviations": {"Me-amd": "N,N'-dimethylacetamidinate, C4H9N2"}, "face": "Ir(111)", "about": "Part of a network of reactions for the thermal atomic layer deposition of Ir on itself. The slab was cut from the crystal at rev-vdW-DF2's lattice (a = 3.859 Å), and is 11.1 Å thick, with its lowest 67% of atoms held. In rev-vdW-DF2's tests of this slab with Cl, CO and an adatom, a finer k-mesh than the energies' moved an energy of adsorption by up to 0.02 eV (1.0%), a wider cell (where the site was the same) by 0.05 eV (2.3%), and more held layers by 0.06 eV (2.9%), where the percentages are of those energies' mean size.", "method": "Plane-wave PAW DFT in our DFT code. rev-vdW-DF2 made the structures and vibrations, from starts that learned potentials proposed, and r²SCAN+rVV10, optB88-vdW and RPBE are single points on those structures. optB88-vdW is close kin to rev-vdW-DF2, so their agreement shows little. RPBE has no dispersion, so it binds large fragments too weakly, to the slab and to each other. A star marks what is adsorbed. Energies are electronic, with no zero-point energy unless they say so. PET-MAD ran with D3 dispersion. The slab is Ir150, with its lowest 100 atoms held, in a cell of 1.61 nm² by 30 Å, with a dipole correction. Its k-mesh is 2×2 shifted for structures and 3×3 shifted for energies, which are extrapolated from a Gaussian smearing of 0.2 eV. Each energy had a search for lower electronic states. rev-vdW-DF2's also tested for a magnet, and the other methods have spin only where it found one. In a bond or a structure the slab's atoms are marked (s) and the layer's (l), and z is from the slab's highest atom under the layer alone. Atoms count as bonded within 1.22 times the sum of their covalent radii plus 0.1 Å, and hollows of different stacking aren't told apart. Wavenumbers are with the slab held still, so by the reduced mass the stretch of a bond to one of its atoms is too low, by up to about half where that atom is much the lighter. The layer is held still too, so the stretch of a heavy atom's bond to one of its light atoms can be several times too low. The layer's copies are spectators, and whatever the equation names is added to them. Every structure has that same count, which stay whole on the slab but are arranged anew, and its energy is taken against the layer alone, as its own search arranged it, which needn't be the lowest way. What is added can squeeze the spectators into the rest of a small cell, which can cost more than on a wide face at this coverage. Only a metal atom that is added, bare or in a complex, may bond to spectators, and not if one of its ligands is their like. Any other bond to one counts as another species, and so as another step. Whether such a layer would form, or last at a process's temperature, isn't tested here. Each reactant and product is at its lowest found, in a cell of its own with the whole layer. But Ir(Me-amd)(CO)2* was sought by landing the free molecule, so a lower form may lie behind a barrier. A path may pass through such a form, and the values still count from the given one.", "the_layer_alone_in_rev-vdW-DF2": {"copies_by_their_bonds": {"N to 1 Ir (×2)": 3}}, "search": "The learned potential PET-MAD began 18 scans and 40 guesses with the bonds half made, tried tops in 64 further arrangements of the spectators, and refined the lowest. DFT tried 2 of its lowest paths, and a lower one may exist. Moves between sites, of the spectators too, are taken to be faster than the step.", "known_errors": ["Against 15 barriers of small molecules on Ru, Rh, Ir and NiAl, derived from measurements (three are those of functionals that match molecular beams, one of them RPBE), the mean absolute error was 0.41 eV (46% of the mean size) in rev-vdW-DF2, 0.50 (55%) in r²SCAN+rVV10, 0.35 (39%) in optB88-vdW and 0.16 (18%) in RPBE. On average rev-vdW-DF2 put the 7 from the gas 0.56 eV (77%) too low, the 5 splittings on the surface 0.29 eV (31%) too low and the 3 recombinations 0.28 eV (22%) too high. In rev-vdW-DF2, 29 differences between them of over 0.2 eV (0.87 on average) were 58% off, and 86% had the right sign. So rev-vdW-DF2 missed our pass mark (0.2 eV and 25%, with differences under 50% off and 85% right in sign). RPBE met it. Trends between faces are barely tested. No measured case had a halogen, a precursor or a large ligand, or was on Mo or a silicide.", "In all 26 whole reactions that were checked against tabulated enthalpies (of metal halides, carbonyls and RuO₄), all four methods put the way from the gaseous precursor to the film too far uphill, by a mean 1.6 to 1.9 eV a molecule (47% to 57% of the mean size). Their spread doesn't show this error, and how it's shared among the steps is unknown.", "That check is of clean faces. Among spectators only two values were checked, water's binding among O on Ru and CO's barrier to burning among O on Rh (with 0.44 of a layer, against the measured 0.5), and the mean absolute error was 0.18 eV (20% of the mean size) in rev-vdW-DF2, 0.33 (37%) in r²SCAN+rVV10, 0.18 (21%) in optB88-vdW and 0.27 (30%) in RPBE. These are too few for a pass.", "A lower arrangement may exist. A fragment that is no step's reactant has seldom had such a start.", "Of 161 random states and tops on covered faces, a search twice as long from another seed found one lower by over 0.1 eV for 29 (18%), by 1.12 eV at most, and only a higher one for 25. It found one for 1 of the 2 that had none.", "In 14 random cases with no spin in the narrower cells, VASP's r²SCAN+rVV10 gave the saddles' heights over their two ends within 0.008 eV of this program's on average (1.0% of their mean size), and 0.04 eV at worst."], "outcome": "The top is a saddle that was converged on DFT's forces, with a negative curvature along its mode. DFT relaxations from its two sides gave the structures before and after it. Those could stop at 0.05 eV/Å, so either may be a shelf and no true minimum.", "top_above_the_reactants_eV": {"covered": {"rev-vdW-DF2": 0.59, "r²SCAN+rVV10": 0.6, "optB88-vdW": 0.53, "RPBE": 0.62, "range": "0.09 eV, 15% of their mean size (0.07 eV without RPBE)"}, "clean": {"rev-vdW-DF2": 0.47, "r²SCAN+rVV10": 0.4, "optB88-vdW": 0.52, "RPBE": 1.27}}, "top_above_the_free_molecule_eV": {"covered": {"rev-vdW-DF2": -2.53, "r²SCAN+rVV10": -3.17, "optB88-vdW": -2.58, "RPBE": 0.98, "range": "4.15 eV, 179% of their mean size (0.64 eV without RPBE)", "signs": "differ, but only by RPBE's"}, "clean": {"rev-vdW-DF2": -2.92, "r²SCAN+rVV10": -3.56, "optB88-vdW": -2.84, "RPBE": -0.19}}, "rise_of_the_top_from_the_clean_face_eV": {"rev-vdW-DF2": 0.39, "r²SCAN+rVV10": 0.39, "optB88-vdW": 0.26, "RPBE": 1.16, "range": "0.90 eV, 164% of their mean size (0.13 eV without RPBE)", "signs": "agree"}, "entrance": "PET-MAD pressed the molecule through the layer onto the slab and lifted it off in several ways, and DFT relaxed only the highest point of the lowest one or two, with the height of its centre held and springs that keep its bonds from stretching far, which can raise it. A point whose layer then moved by over 0.8 Å is passed over, so the easiest way in may be lower. It lay 3.5 Å from the slab, and at -0.63 eV against the free molecule in rev-vdW-DF2. So no clear barrier over the gas was seen, but the potential may hide one further in.", "rates": {"about": "By transition-state theory, at kT/h over the highest in free energy of the top and the two sides, with no tunnelling, diffusion or count of equivalent paths. Where two fragments meet, a constant is per site, and is to be multiplied by both coverages. The adsorbate's atoms vibrate harmonically on a rigid slab, with imaginary modes and those under 50 cm⁻¹ raised to that, which understates the entropy of what is loosely bound. They leave out the layer's own vibrations and the entropy of its arrangements. The products apart have no energy here, so no rise to them is counted.", "°C": [200, 300, 400], "forward": {"rev-vdW-DF2_zero_point_change_to_the_top_eV": -0.14, "rev-vdW-DF2_prefactor_over_the_top_at_300_°C_per_s": "3.2e+12", "log10_rate_constant_per_s": {"rev-vdW-DF2": [7.7, 8.5, 9.2], "r²SCAN+rVV10": [7.6, 8.5, 9.1], "optB88-vdW": [8.2, 9.0, 9.6], "RPBE": [7.3, 8.3, 9.0], "range": [0.9, 0.7, 0.6], "range_without_RPBE": [0.6, 0.5, 0.5]}}, "from_the_gas": {"about": "Of an ideal gas that is trapped at every collision, and then either leaves or takes this step, on 15 sites a nm². It assumes a free way to where the path begins, which may be a ready hole in the layer, so the real chance may be orders of magnitude lower.", "collisions_per_site_and_s_at_10_Pa": [4400.0, 4000.0, 3700.0], "log10_chance_per_collision_if_the_way_in_is_free": {"rev-vdW-DF2": [0.0, 0.0, 0.0], "r²SCAN+rVV10": [0.0, 0.0, 0.0], "optB88-vdW": [0.0, 0.0, 0.0], "RPBE": [-19.4, -17.8, -16.6], "range": [19.4, 17.8, 16.6], "range_without_RPBE": [0.0, 0.0, 0.0]}}}, "in_rev-vdW-DF2": {"apart": {"Ir(Me-amd)(CO)2*": "Ir to 3 Ir; N to 1 Ir (×2); C to 1 Ir (×2)"}, "along_the_path": {"before": {"eV_against_the_top_on_the_structures_mesh": -0.33, "parting_C13–H15_Å": 1.13, "bonded": "Ir to 2 Ir; N to 1 Ir; C to 1 Ir (×2)"}, "top": {"eV_against_the_top_on_the_structures_mesh": 0.0, "parting_C13–H15_Å": 1.74, "bonded": "Ir to 2 Ir; N to 1 Ir; C to 1 Ir (×2); H to 1 Ir"}, "after": {"eV_against_the_top_on_the_structures_mesh": -0.02, "parting_C13–H15_Å": 2.12, "bonded": "Ir to 2 Ir; N to 1 Ir; C to 1 Ir (×2); H to 1 Ir"}}, "at_the_top": {"bonds_to_the_slab_Å": {"Ir1–Ir(s)": [2.64, 2.75], "N6–Ir(s)": [2.08], "C7–Ir(s)": [2.17], "H15–Ir(s)": [1.66], "C17–Ir(s)": [1.93]}, "own_bonds_Å": {"Ir1–N6": 2.11, "C2–N6": 1.47, "N6–C7": 1.51, "C7–C8": 1.52, "Ir1–N12": 2.02, "C7–N12": 1.47, "N12–C13": 1.31, "Ir1–C17": 2.12, "C17–O18": 1.2, "Ir1–C19": 1.85, "C19–O20": 1.17}, "bader_charge_e": -0.55, "bader_charges_e": {"Ir1": 0.68, "C2": 0.31, "N6": -0.93, "C7": 0.45, "C8": 0.01, "N12": -1.09, "C13": 0.56, "C17": 0.75, "O18": -1.12, "C19": 0.87, "O20": -1.14}, "work_function_eV": {"the_layer_alone": 3.44, "with_it": 3.42}, "wavenumbers_cm-1": "253i 68 77 94 105 126 128 152 204 213 227 263 272 287 309 322 337 380 390 397 413 445 469 491 514 553 567 597 612 673 729 774 809 813 1011 1033 1068 1084 1106 1145 1195 1330 1364 1378 1402 1412 1424 1433 1471 1711 1723 1914 2895 2903 2965 2988 3005 3008 3036 3118", "to_the_nearest_spectators_Å": ["H9–H(l) 2.15", "C13–H(l) 2.60", "O18–C(l) 2.93"], "structure_Å": "Ir1 0.00 0.00 2.26; C2 -2.87 0.92 2.87; H3 -3.24 -0.10 2.73; H4 -3.69 1.62 2.65; H5 -2.54 1.04 3.92; N6 -1.74 1.15 1.95; C7 -1.01 2.46 2.10; C8 -1.68 3.55 2.92; H9 -2.64 3.83 2.47; H10 -1.06 4.45 2.91; H11 -1.83 3.23 3.97; N12 0.20 1.95 2.76; C13 1.22 2.70 3.09; H14 2.07 2.22 3.57; H15 2.03 2.97 1.58; H16 1.10 3.78 3.18; C17 -1.16 -1.76 2.08; O18 -1.84 -2.22 2.95; C19 1.55 -0.79 2.90; O20 2.46 -1.20 3.51; Ir(s) -0.67 -1.71 0.22; Ir(s) 0.77 0.69 -0.17; Ir(s) -2.04 0.75 -0.07; Ir(s) -0.67 3.05 0.04; Ir(s) 2.10 3.04 -0.07; H(l) -4.60 3.55 3.34; H(l) 3.56 3.81 3.17; C(l) -0.20 -4.65 2.84"}}, "notes": ["In RPBE the reactant lies above the free molecule at this structure, so barriers and rates from that state mean little there."], "run_times": ["a search for a fragment's layers with the learned potential PET-MAD (270 atoms): 10,262 s on 16 vCPUs (AMD EPYC).", "anneals by molecular dynamics, and relaxations with a learned potential, and not DFT (195 atoms): 79 s on one shared H100.", "relaxations with a learned potential, and not DFT (195 atoms): 2 s on one shared H100.", "rev-vdW-DF2 relaxation of a slab in our DFT code, 4 runs (195 atoms): 414 to 632 s each on 16 vCPUs (AMD EPYC).", "a run of our DFT code that needed more memory (195 atoms): 416 s on 16 vCPUs (AMD EPYC).", "rev-vdW-DF2 single point on a slab in our DFT code, with a search for lower electronic states, 2 runs (195 to 215 atoms): 961 to 1,614 s each on 32 vCPUs (AMD EPYC, Intel Xeon).", "a search for a fragment's poses with the learned potential PET-MAD (170 atoms): 3,272 s on 16 vCPUs (AMD EPYC).", "a search for a step's saddles with the learned potential PET-MAD, 2 runs (170 to 215 atoms): 2,171 to 3,365 s each on 16 vCPUs (AMD EPYC, Intel Xeon).", "a search for a fragment's poses among spectators with the learned potential PET-MAD (215 atoms): 4,314 s on 16 vCPUs (Intel Xeon).", "rev-vdW-DF2 search for a saddle and its ends in our DFT code, with the learned potential PET-MAD choosing the steps (215 atoms): 3,602 s on 16 vCPUs (Intel Xeon).", "r²SCAN+rVV10 single point on a slab in our DFT code, with a search for lower electronic states (195 atoms): 1,073 s on 16 vCPUs (AMD EPYC).", "optB88-vdW single point on a slab in our DFT code, with a search for lower electronic states (195 atoms): 445 s on 16 vCPUs (AMD EPYC).", "RPBE single point on a slab in our DFT code, with a search for lower electronic states (195 atoms): 260 s on 16 vCPUs (AMD EPYC).", "rev-vdW-DF2 single point on a slab in our DFT code, with a search for lower electronic states (195 atoms): 125 s on 16 vCPUs (AMD EPYC).", "r²SCAN+rVV10 single point on a slab in our DFT code, with a search for lower electronic states (215 atoms): 492 s on 32 vCPUs (AMD EPYC).", "optB88-vdW single point on a slab in our DFT code, with a search for lower electronic states (215 atoms): 130 s on 32 vCPUs (AMD EPYC).", "RPBE single point on a slab in our DFT code, with a search for lower electronic states (215 atoms): 116 s on 32 vCPUs (AMD EPYC).", "rev-vdW-DF2 force constants of an adsorbate by finite differences in our DFT code, 4 runs (215 atoms): 1,716 to 3,895 s each on 16 vCPUs (Intel Xeon)."]}